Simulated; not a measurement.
{"formula": "CuAlGeS4", "space_group": "I-4", "property": "second-order optical susceptibility", "method": {"name": "r²SCAN perturbation theory to third order, for the electrons at low frequency with the ions held", "program": "The DFT code, with our own scripts for the figures over directions", "known_error": "In our tests on 17 crystals with gaps over 1.5 eV in r²SCAN, a main entry was typically 15% from the one measured with infrared light and at worst 3 times it, in NaNO₂, and small entries were far rougher."}, "notes": ["The response has local fields but no excitons, and keeps r²SCAN's own gap, which is about 2.1 eV on its k-mesh, though a mesh can miss the band edges.", "d is half of χ⁽²⁾, in Voigt's notation with x, y and z along a, b and c. Symmetry, and Kleinman's at low frequency, gives the entries that aren't listed, and all change sign in the inverted crystal.", "A powder's d is Kurtz and Perry's root mean square over orientations, which ignores phase matching. The largest d is a size, without its sign.", "Copper's filled 3d levels lie too high in r²SCAN, which often makes the gap far too narrow, so the electrons' response may be several times too large.", "The remaining notes are on the crystal's structure and ground state.", "r²SCAN puts Cu's and Ag's filled d levels too high, so such a compound's gap is typically 0.6 to 1.1 eV too narrow, and can close."], "structure": {"cell": {"a": 5.338, "c": 10.031}, "sites": [["Cu", "2a", 0, 0, 0], ["Al", "2b", 0, 0, 0.5], ["Ge", "2c", 0, 0.5, 0.25], ["S", "8g", 0.2452, 0.2498, 0.3719]], "relaxed_in": "r²SCAN", "starting_structure": "a calculated one, made by putting other elements into a structure from the Materials Project or the Crystallography Open Database and relaxing it with the learned potential PET-OMat"}, "values": {"powder_d_pm_per_V": 21.8, "largest_d_with_pump_and_harmonic_polarised_alike_pm_per_V": 29.7, "light_polarised_for_that_d": "at θ = 55° from z and φ = −24° from x", "d_pm_per_V": {"d14": -19.1, "d31": 17.2}, "refractive_indices_for_light_polarised": {"across c": 2.447, "along c": 2.526}, "miller_ratio_pm_per_V": 0.162}, "ground_state": {"method": "r²SCAN", "program": "dft", "energy_above_hull_meV_per_atom": 0, "magnetic_order": "none"}, "notes_on_the_results": {"notes": ["Miller's ratio is the powder's d over the cube of the mean linear susceptibility. The run bounds its own numerical error at 0.01 pm/V in an entry of d."]}, "run_times": {"this_property": ["r²SCAN DFPT Raman tensors and χ⁽²⁾ with their ground state (7 atoms, 5×5×5 k-mesh, 7×7×7 k-mesh for the density and further k-points of its own for the field's response): 63 s on 16 vCPUs (AMD EPYC)."]}}